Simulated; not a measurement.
{"formula": "NpGa2", "space_group": "P6/mmm", "property": "electric field gradients and quadrupole couplings", "method": {"name": "r²SCAN", "program": "dft", "known_error": "In our tests on 74 crystals, none a known magnet or with a U, 83 quadrupole couplings lay typically 10% from the measured ones, but small ones can be far off, and in four salts with nearly degenerate d orbitals Fe's Mössbauer splittings were mostly 1.6 to 3 times too large."}, "notes": ["The gradients are for atoms at rest. Vzz is the tensor's principal value of largest size. A coupling is the size of eQVzz/h, for the isotope's tabulated quadrupole moment Q (Stone, IAEA, INDC(NDS)-0833, 2021).", "Spin–orbit coupling is left out, which can move the gradients at and beside Np. In our tests it moved some heavy elements' by next to nothing, and Bi's in Bi₂Se₃ by over half.", "The gradients are those of the magnetic state, whose order, uneven filling of the orbitals or slight distortion can give a site a gradient or an asymmetry that the structure's symmetry forbids. Where it makes a site's atoms differ, the largest is given. An NQR line leaves out the hyperfine field of that order, which would split it.", "The remaining notes are on the crystal's structure and ground state.", "A partly filled 5f shell has several states in r²SCAN, and a calculation can end in one that is up to 0.1 eV per atom above the lowest, with another gap and another ranking of the magnetic orders. In our tests, r²SCAN's volumes for metals with moments on uranium, plutonium or americium ran from 6% too small to 15% too large.", "The ground state's moments on neptunium are the spins alone, without the orbital moments that spin–orbit coupling brings. The real moments on neptunium, and their order, may be quite different, and in many such metals they vanish.", "DFT can miss strong correlation in the 5f bands of neptunium, so the real states at the Fermi level may be quite different.", "r²SCAN can give a metal moments that are too large, or that the real one lacks, and can choose the wrong order."], "caution": "Some of these results are doubtful; see the notes after them.", "structure": {"cell": {"a": 4.249, "c": 4.171}, "sites": [["Np", "1a", 0, 0, 0], ["Ga", "2d", "1/3", "2/3", 0.5]], "relaxed_in": "r²SCAN", "starting_structure": "a measured one from the Crystallography Open Database"}, "values": {"sites": {"Np": {"Vzz_1e21_V_per_m2": null}, "Ga": {"Vzz_1e21_V_per_m2": -0.89, "asymmetry": 0.85, "Vzz_axis": "along c", "isotope": "69Ga", "quadrupole_coupling_size_MHz": 3.66, "highest_NQR_line_MHz": 2.04}}}, "ground_state": {"method": "r²SCAN", "program": "dft", "energy_above_hull_meV_per_atom": 0, "magnetic_order": "antiferromagnetic", "kind_of_order_is_decided_in_this_method": false}, "notes_on_the_results": {"notes": ["In 10²¹ V/m², Vzz comes out as +7.77 (asymmetry 0.04) at Np. That isn't given as a value, since the f shell may be partly filled, and this calculation can't be relied on for which of its orbitals are filled.", "By Löwdin's projections, Ga's p orbital along the axis of Vzz holds 0.82 electrons, and the two across it 0.73 each on average. These counts move charge from anions to cations, so they compare only between sites with like neighbours, and to about 0.03 electron. In our tests an imbalance of under 0.2 electron followed the gradient poorly.", "Where the asymmetry is near 1, Vzz's sign and axis say little.", "The remaining notes are on the crystal's structure and ground state.", "Relaxing the crystal in its magnetic order failed or led to another order, so its structure is not its own minimum.", "Its orders lie further apart than couplings of spins could put them, mostly by their fillings of the 5f orbitals, so the order is in doubt."]}, "run_times": {"this_property": ["r²SCAN single point with electric field gradients, 2 runs (6 atoms, spin-polarised): 60 s (1,728 k-points) and 2.5 min (3,600 k-points) on 16 vCPUs (AMD EPYC).", "r²SCAN single point (6 atoms, 720 k-points, spin-polarised): 32 s on 16 vCPUs (AMD EPYC).", "Together these used 64 vCPU-minutes."]}}